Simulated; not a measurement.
{"formula": "MgTa2O6", "space_group": "Pbcn", "property": "point defect", "of": {"defect": "Ti on Ta's site"}, "method": {"name": "r²SCAN supercell at one k-point, searched from several starting structures in PBEsol, corrected for its size, and set against HSE06's band edges", "program": "VASP 6.6.1, with our DFT code for the band edges and the permittivity, and pydefect 0.10.1 for the correction", "known_error": "Twenty-four acceptors' levels were 0.26 eV from measured ones on average, and mostly too deep; formation energies were 0.5 eV off for Schottky and Frenkel pairs, nearly all in halides, and a like calculation of neutral oxygen vacancies was 0.8 eV off."}, "notes": ["Charges from +3 to −2 were calculated, in a supercell of 144 atoms whose images lie 11.4 Å apart. There, at one mean-value k-point, away from Γ, VASP relaxed 18 defect structures with PBEsol, and then, with r²SCAN, the best at each charge that the defect held. A relaxation stops, often at its first step in the second functional, once it is predicted to gain under 4 meV more in the first or 8 meV in the second, and that gain is counted. One that runs out of steps may have up to 50 meV left. The size correction (after Kumagai and Oba) uses a static permittivity of 12 to 24 by axis.", "The remaining notes are on the crystal's structure and ground state.", "In a wide-gap oxide of Ti, V, Nb, Ta, Mo or W, the gap in r²SCAN is typically 0 to 15% below the measured edge of absorption, by our tests."], "caution": "Some of these results are doubtful; see the notes after them.", "values": {"host_band_gap_eV": 5.76, "stable_charges": null, "transition_levels": [{"charges": "+3/+2", "above_valence_band_eV": 0.15, "below_conduction_band_eV": 5.61}, {"charges": "+2/+1", "above_valence_band_eV": null, "below_conduction_band_eV": null}, {"charges": "+1/0", "above_valence_band_eV": null, "below_conduction_band_eV": null}, {"charges": "0/-1", "above_valence_band_eV": 1.18, "below_conduction_band_eV": 4.58}, {"charges": "-1/-2", "above_valence_band_eV": 5.35, "below_conduction_band_eV": 0.41}], "formation_energy_with_fermi_level_at_valence_band_top_eV": {"+3": 0.03, "+2": 0.18, "+1": null, "0": 1.86, "-1": 3.04, "-2": 8.38}, "formation_energy_with_fermi_level_in_mid_gap_eV": 0.16, "growth_for_these_energies": {"favours_the_defect": "most", "chemical_potentials_from_elements_at_0_K_eV": {"Ti": -7.78, "Ta": -8.26}, "in_equilibrium_with": ["O₂ gas at 1000 K and 1 bar", "solid MgTi₂O₅ from the Materials Project"]}, "unpaired_electrons": {"+3": 0, "+2": 1, "+1": 0, "0": 1, "-1": 0, "-2": 1}, "capture_of_a_carrier": {"charge_before": 0, "captures": "electron", "zero_phonon_line_eV": 4.58, "relaxation_energy_eV": 1.42, "mean_phonon_energy_meV": 65, "huang_rhys_factor": 21.7, "classical_barrier_to_nonradiative_capture_eV": 1.77, "emission_peak_if_radiative_eV": 3.16, "emission_width_at_300_K_eV": 0.78}}, "structure": {"cell": {"a": 14.19, "b": 5.713, "c": 5.038}, "sites": [["Mg", "4c", 0, 0.1606, 0.25], ["Ta", "8d", 0.1598, 0.3215, 0.7424], ["O", "8d", 0.0793, 0.1155, 0.5902], ["O", "8d", 0.0962, 0.3952, 0.0712], ["O", "8d", 0.2442, 0.3745, 0.4176]], "relaxed_in": "r²SCAN", "starting_structure": "a guess, made by putting other elements into another crystal's structure, and relaxing or resizing it with learned potentials"}, "ground_state": {"method": "r²SCAN", "program": "our DFT code", "energy_above_hull_meV_per_atom": 0, "magnetic_order": "none"}, "notes_on_the_results": {"notes": ["Aligned by the mean electrostatic potential, HSE06's valence-band top lies 0.75 eV below r²SCAN's, and its conduction-band bottom 0.36 eV above r²SCAN's, whose gap is 4.66 eV with the supercell's settings. These values leave out spin–orbit coupling, which narrows the ground state's gap by 0.03 eV. Unless it is said below, a deep level stays put while those edges move, so its depth changes by that edge's shift.", "At a charge of −1, it has 5 O at 1.74 to 2.08 Å, where Ta had 5 O at 1.81 to 2.05 Å. At a charge of 0, with one unpaired electron and 73% of the atoms' spin on one O, it has 6 O at 1.87 to 2.09 Å, where Ta had 6 O at 1.81 to 2.29 Å. At a charge of −2, with one unpaired electron and 79% of the atoms' spin on one Ti, it has 5 O at 1.78 to 2.12 Å, where Ta had 5 O at 1.81 to 2.05 Å. At a charge of +2, with one unpaired electron and 87% of the atoms' spin on two O, it has 5 O at 1.81 to 2.00 Å, where Ta had 5 O at 1.81 to 2.05 Å (of which 1 O is now 2.25 Å away), and lies 0.6 Å off the site, and one O atom has moved 1.2 Å off its site, and two O have formed a bond of 1.34 Å. At a charge of +3, it has 5 O at 1.80 to 1.97 Å, where Ta had 5 O at 1.81 to 2.05 Å (of which 1 O is now 2.50 Å away), and lies 0.7 Å off the site, and one O atom has moved 1.6 Å off its site, and two O have formed a bond of 1.33 Å.", "At a charge of +1 it or the atoms near it can rearrange, but the best such structure that was found misses being stable by 0.47 eV where it comes nearest: it has 6 O at 1.88 to 2.05 Å, where Ta had 5 O at 1.81 to 2.05 Å, and lies 0.4 Å off the site, and one O atom has moved 0.9 Å off its site, and two O have formed a bond of 1.51 Å.", "At a charge of 0 the defect can capture an electron from the conduction-band bottom, which frees 4.58 eV. The atoms then move, by 2.2 amu^½ Å in mass-weighted distance, and give 1.42 eV to phonons, so the emission peaks at 3.16 eV. Of that relaxation, 0.30 eV is the correction for the cell's size, mostly for the ions' polarisation beyond it. The motion and its forces are only those within the cell. By the forces that set off that motion, the phonons' mean energy is 65 meV, and so the Huang–Rhys factor is 22. That makes the band 0.72 eV wide at half its height in the cold, and 0.78 eV at 300 K. The two states' parabolas cross 1.8 eV up, which is the classical barrier to capture without light. Any error in HSE06's gap passes into these energies. Stiff modes rule the phonons' mean energy, so the Huang–Rhys factor is a lower bound. This isn't the light of a transition within Ti's own d or f shells, which wasn't calculated. The electron is taken from its band's edge, though by this method it first traps itself in this crystal, by 0.62 eV, which would lower the zero-phonon line by as much. In our tests in GaN, this method's emission peaks were 0.15 to 0.9 eV too low.", "Where Ti has a partly filled d or f shell, its levels are less sure, since r²SCAN misplaces such a shell. That near the valence-band top, and at so high a charge, (+3/+2) may not lie in the gap at all, given the error of the correction for the cell's size.", "The closed shell at a charge of +1 came out unstable beside a stable open one, from whose structure it wasn't started. So a lower form or spin of it may have been missed, and its energy and levels aren't settled.", "These numbers aren't settled, and are only for information. The charges that came out stable are +3, +2, 0, −1 and −2. With the Fermi level at the valence-band top, the formation energy came out at 1.49 eV at a charge of +1. Counted from the valence-band top, the runs put the level (+2/0) at 0.84 eV.", "O₂ is taken as no richer than at 1000 K and 1 bar, and all else is at 0 K. With the Fermi level less than 2.72 eV below the conduction-band bottom its energy is below zero, so it would form until it had pushed the Fermi level back.", "The level (+3/+2) lies inside r²SCAN's own valence band, and would leave the gap if it moved with that edge to HSE06's. By this method, the last hole at a charge of +3 is bound hardly more deeply, if at all, than one that traps itself in the perfect crystal, which gains 0.69 eV with its self-interaction avoided. So it may belong or pass to the host, and that charge may not be stable. By this method, the last electron at a charge of −2 is bound hardly more deeply, if at all, than one that traps itself in the perfect crystal, which gains 0.62 eV with its self-interaction avoided. So it may belong or pass to the host, and that charge may not be stable. This Ti has no valence electron left to give once the defect's charge is −1, so at +3 the further holes are on the host's atoms. Only the nearest neighbours are listed, so longer bonds may be left out. In such a compound of Ta, HSE06's gap may be too wide as well as too narrow, and the levels' depths err with it. The edges' error also passes into the formation energies of charged states, and of those with a shallow or localised carrier."]}, "run_times": {"this_property": ["Our DFT code, r²SCAN single point (36 atoms, 24 k-points): 12 s on 4 vCPUs (Intel Xeon).", "Our DFT code, HSE06 single point with band energies (36 atoms, 18 k-points, bands at 2 k-points): 74 s on 16 vCPUs (AMD EPYC).", "Our DFT code, r²SCAN single point with band energies (36 atoms, 50 k-points, bands at 4 k-points): 5 s on 16 vCPUs (AMD EPYC).", "Our DFT code, r²SCAN DFPT Γ-point phonons, permittivity and Born charges with their ground state (36 atoms, 24 k-points, further k-points of its own for the field's response): 77 s on 16 vCPUs (AMD EPYC).", "pydefect, finite-size charge corrections, 22 runs: 1 to 2 s each on 4 vCPUs (AMD EPYC), summing to 42 s.", "Its runs, timed or not, include those on the perfect crystal, and any on an element, but not those behind its hull of competing phases."]}}